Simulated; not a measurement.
{"formula": "Ti2Cu3", "space_group": "I4/mmm", "property": "relaxed structure and formation energy", "method": {"name": "r²SCAN", "program": "dft", "known_error": "On alloys and other crystals with few anions or none in our tests, it missed measured formation enthalpies by 0.05 eV per atom and volumes by 1.5% on average."}, "notes": ["A learned potential took the relaxation's first steps, and DFT finished it. No distortion of lower symmetry was looked for, except any that an order of spins or orbitals brings, so the crystal may be unstable against one.", "The hull is built from a list of measured and predicted phases of these elements, in the same method. Most of those were relaxed by a learned potential and then loosely by DFT, which in a few left the potential's cell as it was.", "In our tests the cohesive energies of 22 transition metals missed by 0.4 eV per atom on average, and a compound carries its elements' errors in proportion.", "The states at the Fermi level are averaged over about 0.1 eV.", "A label such as Cu1 counts that element's sites, in the structure's order.", "The formation energy is relative to ω-Ti (lower in r²SCAN than its usual form) and fcc Cu.", "A real form can lie above another if it is made at high pressure or temperature. DFT can also misrank two forms, as r²SCAN puts rutile above anatase, and hcp Co above bcc.", "r²SCAN can give a metal moments that are too large, or that the real one lacks, and can choose the wrong order."], "caution": "Some of these results are doubtful; see the notes after them.", "values": {"formation_energy_eV_per_atom": -0.097, "energy_above_hull_meV_per_atom": 40, "cohesive_energy_eV_per_atom": 4.31, "band_gap_eV": 0.0, "states_at_fermi_level_per_eV_per_atom": 0.53, "unenhanced_sommerfeld_coefficient_mJ_per_K2_per_mol_of_atoms": 1.24, "density_g_per_cm3": 6.97, "volume_Å3_per_atom": 13.64, "magnetic_order": "antiferromagnetic", "kind_of_order_is_decided_in_this_method": false, "net_moment_μB_per_formula_unit": 0.0, "dimensions_of_bonding": 3, "is_polar": false, "nearest_neighbours_Å": {"Cu–Cu": 2.52, "Ti–Cu": 2.62}, "neighbours": {"Ti": "9 Cu (4 at 2.62, 4 at 2.65 and 1 at 2.68 Å) and 5 Ti (1 at 2.98 and 4 at 3.10 Å)", "Cu1": "8 Ti at 2.65 Å and 6 Cu (2 at 2.93 and 4 at 3.10 Å)", "Cu2": "5 Cu (4 at 2.52 and 1 at 2.93 Å) and 5 Ti (4 at 2.62 and 1 at 2.68 Å)"}, "lowest_mixture_of_other_formulas": [{"formula": "Ti3Cu4", "space_group": "I4/mmm", "share_of_atoms": 0.7, "formation_energy_eV_per_atom": -0.14, "structure_is_from": "the Materials Project"}, {"formula": "TiCu2", "space_group": "Cmcm", "share_of_atoms": 0.3, "formation_energy_eV_per_atom": -0.129, "structure_is_from": "the Materials Project"}], "energy_above_that_mixture_meV_per_atom": 40}, "measured": ["Measured: formation enthalpy -46.8 kJ/mol (calorimetry).", "Measured: formation enthalpy -46.8 kJ/mol, or -0.09701 eV/atom (calorimetry).", "Measured: volume 13.77 Å³/atom (diffraction)."], "structure": {"cell": {"a": 3.099, "c": 14.207}, "sites": [["Ti", "4e", 0, 0, 0.3952], ["Cu", "2a", 0, 0, 0], ["Cu", "4e", 0, 0, 0.2062]], "relaxed_in": "r²SCAN", "before_relaxation": {"source": "a calculated one from the Materials Project", "space_group": "I4/mmm", "cell": {"a": 3.109, "c": 14.113}, "sites": [["Ti", "4e", 0, 0, 0.3954], ["Cu", "2a", 0, 0, 0], ["Cu", "4e", 0, 0, 0.2057]]}}, "notes_on_the_results": {"notes": ["Another structure of this formula, a measured one (COD 1525232) in space group P4/nmm, lies 38 meV per atom below the crystal. That structure has a formation energy of −0.135 eV per atom and 13.5 Å³ per atom, and is listed with 10 atoms in its primitive cell. On its own mesh of k-points, that structure's gap is zero in r²SCAN (a full calculation may find another magnetic order).", "The relaxed crystal is itself among the listed phases, one from the Materials Project, and the Materials Project or the COD lists a sample in its space group.", "The magnetic order is undecided, since the lowest states are too close to rank with confidence."]}, "run_times": {"relaxation_and_ground_state": ["r²SCAN single point, 10 runs: from 3 s (5 atoms, 675 k-points, light settings) to 30 s (10 atoms, 392 k-points, spin-polarised, light settings) on 4 vCPUs (AMD EPYC), summing to 2.5 min.", "r²SCAN single point, 6 runs (spin-polarised): from 12 s (10 atoms, 400 k-points, light settings) to 38 s (20 atoms, 400 k-points, light settings) on 16 vCPUs, summing to 2.3 min.", "r²SCAN relaxation (5 atoms, 576 k-points, spin-polarised, 7 steps): 68 s on 4 vCPUs (AMD EPYC).", "r²SCAN single point with band energies (10 atoms, 800 k-points, bands at 169 k-points, spin-polarised): 22 s on 16 vCPUs (AMD EPYC).", "Together these used 58 vCPU-minutes."]}}